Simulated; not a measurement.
{"formula": "Ba2CaAl2As4", "space_group": "C2/m", "property": "point defect", "of": {"defect": "Si on Al's site"}, "method": {"name": "HSE06 supercell at one k-point, with the atoms held where r²SCAN+rVV10 left them after a search in PBEsol, and corrected for its size", "program": "VASP 6.6.1, with our DFT code for the band gap and the permittivities, and pydefect 0.10.1 for the correction"}, "notes": ["Charges from +1 to −1 were calculated, in a supercell of 54 atoms whose images lie 11.0 Å apart. There, at one mean-value k-point, away from Γ, VASP relaxed twelve defect structures with PBEsol, and then, with r²SCAN+rVV10, the best at each charge that the defect held. A relaxation stops, often at its first step in the second functional, once it is predicted to gain under 4 meV more in the first or 8 meV in the second, and that gain is counted. One that runs out of steps may have up to 50 meV left. The size correction (after Kumagai and Oba) uses a static permittivity of 15.1 to 17.9 by axis.", "Only the nearest neighbours are listed, so longer bonds may be left out.", "A shallow level's depth isn't the hybrid's own, since the model takes its mass and permittivity from the study in r²SCAN."], "caution": "The crystal's structure or ground state is in some doubt; see the notes after the results.", "values": {"host_band_gap_eV": 0.84, "stable_charges": [1, 0], "transition_levels": [{"charges": "+1/0", "above_valence_band_eV": 0.82, "below_conduction_band_eV": 0.01, "kind": "shallow donor"}]}, "structure": {"cell": {"a": 15.914, "b": 4.129, "c": 7.767, "beta": 109.65}, "sites": [["Ba", "4i", 0.1235, 0, 0.5445], ["Ca", "2a", 0, 0, 0], ["Al", "4i", 0.3296, 0, 0.0231], ["As", "4i", 0.2106, 0, 0.181], ["As", "4i", 0.475, 0, 0.2502]], "relaxed_in": "r²SCAN+rVV10", "starting_structure": "a calculated one from the Alexandria database"}, "ground_state": {"method": "r²SCAN+rVV10", "program": "our DFT code", "energy_above_hull_meV_per_atom": 5, "magnetic_order": "none"}, "notes_on_the_results": {"notes": ["VASP then ran HSE06 on two of the defect's structures and on the perfect cell, with the atoms held. Those are the states that were stable in r²SCAN or might become so, and the hybrid hasn't tested any other charge. The valence-band top is the perfect cell's highest level, moved by r²SCAN's step from its k-point to the true top, and the gap of 0.8 eV is HSE06's by our DFT code.", "As the Fermi level rises through the gap, the defect's charge goes from +1 to 0. (+1/0) is shallow: no deeper state of its electron was found, and a hydrogen-like model with a calculated band mass of 0.31 free-electron masses binds it by roughly 0.015 eV. No negative state was found to be stable in the gap.", "Counting from the valence-band top, the study from r²SCAN+rVV10's energies, in the same gap, has (+1/0) shallow, about 0.015 eV from the conduction-band bottom by a hydrogen-like model.", "At a charge of +1, it has 4 As at 2.29 to 2.47 Å, where Al had 4 As at 2.39 to 2.58 Å.", "The remaining notes are on the crystal's structure and ground state.", "At its size, the gap in r²SCAN+rVV10 is typically 20 to 40% too narrow, by our tests, and can be under half the real one."], "on_the_method": {"known_error": "Twenty donors' levels were 0.13 eV from measured ones on average, but the eight deeper than 0.1 eV were 0.3 off and the worst 1.2."}}, "run_times": {"this_property": ["Our DFT code, r²SCAN single point, 2 runs (9 atoms): 9 s (48 k-points) and 16 s (160 k-points) on 4 vCPUs (AMD EPYC).", "Our DFT code, r²SCAN single point with band energies (9 atoms, 96 k-points, bands at 178 k-points): 15 s on 16 vCPUs (AMD EPYC).", "Our DFT code, r²SCAN single point with band energies, 2 runs (9 atoms, 96 k-points): 19 s (bands at 32 k-points) and 19 s (bands at 26 k-points) on 4 vCPUs (AMD EPYC).", "Our DFT code, HSE06 single point with band energies (9 atoms, 80 k-points, bands at 2 k-points): 2.4 min on 16 vCPUs (AMD EPYC).", "Our DFT code, r²SCAN single point with band energies (9 atoms, 80 k-points, bands at 4 k-points): 10 s on 4 vCPUs (AMD EPYC).", "Our DFT code, r²SCAN DFPT Γ-point phonons, permittivity and Born charges with their ground state (9 atoms, 160 k-points, further k-points of its own for the field's response): 95 s on 16 vCPUs (AMD EPYC).", "pydefect, finite-size charge corrections, 17 runs: 2 to 4 s each on 4 vCPUs (Intel Xeon), summing to 36 s.", "Its runs, timed or not, include those on the perfect crystal, and the semilocal search for the defect's structures."]}}